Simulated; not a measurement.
{"formula": "Mn2Cl3F", "space_group": "C2/m", "property": "effective masses", "method": {"name": "r²SCAN+U+rVV10 without spin–orbit coupling or phonons, as the bare bands' conductivity masses, averaged over each edge's carriers at 300 K", "program": "The DFT code and BoltzTraP2 26.3.1", "known_error": "We have no test on magnets, whose masses depend strongly on the functional and the U."}, "notes": ["The layers lie in the bc plane.", "A carrier's mass is the harmonic mean over directions.", "The distance to the next band is the least at one k-point, among the states within 0.1 eV of the edge.", "The moments are held in their order, which a real crystal may have lost at 300 K. Another order, even of nearly the same energy, can halve or double a heavy mass.", "Values are capped at 50 mₑ. A heavier mass is only rough, and the interpolation's noise can make it far too light.", "These masses can depend strongly on the U, and with the same U two codes differed by a quarter in one of our tests. Real carriers in such a crystal may hop as small polarons, which are left out.", "Coordinates of k are in the reciprocal axes of the conventional cell.", "The remaining notes are on the crystal's structure and ground state.", "In our tests on five chlorides and bromides, the gap in r²SCAN with a U was up to 1.5 eV too narrow. We have tested no fluoride, whose gap may be several eV too narrow.", "r²SCAN+U+rVV10 can choose the wrong magnetic order, or give one to a crystal that really has none."], "structure": {"cell": {"a": 15.859, "b": 3.598, "c": 12.019, "beta": 128.15}, "sites": [["Mn", "4i", 0.2259, 0, 0.1062], ["Mn", "4i", 0.2706, 0, 0.6448], ["Cl", "4i", 0.1079, 0, 0.1815], ["Cl", "4i", 0.3578, 0, 0.5233], ["Cl", "4i", 0.3734, 0, 0.087], ["F", "4i", 0.214, 0, 0.7651]], "relaxed_in": "r²SCAN+U+rVV10 (U = 1.7 eV on Mn)", "starting_structure": "a calculated one from the Alexandria database"}, "values": {"electron_mass_mₑ": 2.5, "electron_masses_by_direction_mₑ": {"along b": 0.84, "at 8° from the normal to the ab plane": "over 50", "at 8° from a": "over 50"}, "electron_mass_within_layers_mₑ": 1.7, "electron_density_of_states_mass_mₑ": 7.0, "effective_density_of_conduction_states_at_300_K_per_cm3": 4.6e+20, "conduction_bottom_at": "zone-boundary point k = (1, 0, 0)", "distance_to_the_next_conduction_band_of_its_spin_eV": 0.35, "hole_mass_mₑ": 2.5, "hole_masses_by_direction_mₑ": {"along b": 0.85, "at 14° from a": 44, "at 14° from the normal to the ab plane": "over 50"}, "hole_mass_within_layers_mₑ": 1.7, "hole_density_of_states_mass_mₑ": 6.6, "effective_density_of_valence_states_at_300_K_per_cm3": 4.2e+20, "valence_top_at": "zone-boundary point k = (1, 0, −0.5)", "distance_to_the_next_valence_band_of_its_spin_eV": 0.09}, "ground_state": {"method": "r²SCAN+U+rVV10", "program": "dft", "energy_above_hull_meV_per_atom": 40, "magnetic_order": "antiferromagnetic"}, "notes_on_the_results": {"notes": ["Electrons, whose edge lies at the zone-boundary point k = (1, 0, 0): 0.84 mₑ along b, 320 at 8° from the normal to the ab plane and 2800 at 8° from a, with a harmonic mean of 2.51. Within the layers the mass runs from 0.84 mₑ along b to 600 along c, with a harmonic mean of 1.68, or 1.65 with the heavier counted as 50. Their density-of-states mass, with all bands and valleys, is 6.96 mₑ. At the edge's own wavevector, the next band of its spin lies 0.49 eV higher. Among the states within 0.1 eV of the edge, that vertical distance falls to about 0.35 eV.", "The valence band comes within 0.02 eV of its top at the zone-boundary point k = (1, 0, 0) too.", "Holes, whose edge lies at the zone-boundary point k = (1, 0, −0.5): 0.85 mₑ along b, 44.2 at 14° from a and 100 at 14° from the normal to the ab plane, with a harmonic mean of 2.47. Within the layers the mass runs from 0.85 mₑ along b to 85 along c, with a harmonic mean of 1.68, or 1.66 with the heavier counted as 50. Their band comes within 0.02 eV of that edge at the zone-boundary point k = (1, 0, 0), where the gap counts as direct. Their density-of-states mass, with all bands and valleys, is 6.58 mₑ. At the edge's own wavevector, the next band of its spin lies 0.22 eV lower. Among the states within 0.1 eV of the edge, that vertical distance falls to about 0.09 eV."]}, "run_times": {"this_property": ["r²SCAN+U+rVV10 single point with band energies, 5 runs (12 atoms, 144 k-points, spin-polarised): from 28 s (bands at 62 k-points) to 87 s (bands at 285 k-points) on 16 vCPUs, summing to 4.1 min.", "BoltzTraP2, band interpolation and Boltzmann transport (12 atoms, 12 bands, 576 irreducible k-points): 8 s on 4 vCPUs (AMD EPYC).", "Together these used 66 vCPU-minutes."]}}